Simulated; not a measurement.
{"formula": "Y3Pd2Si3", "space_group": "Cmcm", "property": "orbital make-up of the electronic states", "method": {"name": "r²SCAN, with Löwdin's projections of the states", "program": "our DFT code", "known_error": "In our tests on 61 crystals, our DFT code and VASP agreed within 0.05 eV on a centre and 1 point on a share nine times in ten, but another choice of orbitals often changes a share by 10 to 60% of itself, and typically moves a centre by 0.1 eV, or by 0.3 for an early metal's d and 0.7 for a metal's p."}, "notes": ["Our DFT code projects the states on free atoms' orbitals, made orthogonal by Löwdin's method, and our own script averages over energy, so counts and shares are approximate.", "A shell's centre is the mean energy of the middle 80% of its filled states, over all its element's atoms, and its marks are the means around their 10% and 90% points. Its count includes its share of the bonds, so a formally empty shell has one too.", "Energies are from the Fermi level, and states are counted down to −12 eV, or −17 for Y 4d and Si 3p. A shell may have gaps between its marks, so its centre is a mean and needn't be a level. Weight in a distant band can pull a mark far out, and the centre too.", "Densities of states are of both spins, and are converged to about 5%, except beside narrow peaks and in dips. Those at the Fermi level are averaged over about 0.1 eV, so beside a steep edge they take in its tail.", "The rest of the states lies in shells that aren't named, such as most elements' outer s, or in no orbital, as between the atoms. Most metals' empty p shells aren't projected on, so their neighbours' counts and shares take in part of that weight.", "The d shell of Y is wide enough to take in part of the neighbours' states, so its weight in the filled states and at the Fermi level can be too high."], "structure": {"cell": {"a": 4.255, "b": 10.407, "c": 14.189}, "sites": [["Y", "4c", 0, 0.1316, 0.25], ["Y", "8f", 0, 0.4087, 0.1096], ["Pd", "8f", 0, 0.2995, 0.5964], ["Si", "4c", 0, 0.8357, 0.25], ["Si", "8f", 0, 0.1052, 0.0392]], "relaxed_in": "r²SCAN", "starting_structure": "a calculated one from the Materials Project"}, "values": {"filled_shells": {"Y 4d": {"electrons_per_atom": 2.0, "centre_eV": -2.54, "lower_mark_eV": -6.9, "upper_mark_eV": -0.5}, "Pd 4d": {"electrons_per_atom": 9.2, "centre_eV": -3.76, "lower_mark_eV": -4.9, "upper_mark_eV": -2.1}, "Si 3p": {"electrons_per_atom": 3.1, "centre_eV": -2.8, "lower_mark_eV": -5.4, "upper_mark_eV": -0.7}}, "states_at_the_fermi_level_per_eV_per_atom": 0.3, "mean_states_per_eV_per_atom_in_ranges_from_the_fermi_level": {"−1.5 to 0 eV": 0.54, "−0.3 to 0 eV": 0.36, "0 to 0.3 eV": 0.25, "0 to 1.5 eV": 0.44}, "shares_at_the_fermi_level_percent": {"Y 4d": 51, "Si 3p": 27, "Pd 4d": 13, "the rest": 8}, "states_at_the_fermi_level_per_eV_per_atom_of_its_element": {"Y 4d": 0.41, "Pd 4d": 0.16, "Si 3p": 0.22}}, "ground_state": {"method": "r²SCAN", "program": "our DFT code", "energy_above_hull_meV_per_atom": 4, "magnetic_order": "none"}, "notes_on_the_results": {"notes": ["Within 1.5 eV of the Fermi level the density of states, per eV and atom and averaged over about 0.1 eV, is highest (0.77) at −1.05 eV. Within 1.5 eV of the Fermi level it is lowest (0.16) at +1.30 eV."]}, "run_times": {"this_property": ["Our DFT code, r²SCAN single point with density of states (16 atoms, 243 k-points, 1,445-point k-mesh for the density of states): 30 s on 16 vCPUs (AMD EPYC)."]}}